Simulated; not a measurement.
{"formula": "Y2MoCrC3", "space_group": "Cm", "property": "magnetocrystalline anisotropy and orbital moments", "method": {"name": "r²SCAN with spin–orbit coupling, in the projected form, by second variation, summed by tetrahedra", "program": "dft", "known_error": "On 20 ferromagnetic metals in our tests, given their measured structures and orders, it had the measured easy direction for 16 and the anisotropy constant within a factor of two for 10, but another order can reverse its sign. r²SCAN has no unique form for spins that can tilt. On 60 random magnets with small cells, in the DFT code but with smearing, older PAW data and coarser k-meshes, the spin–orbit part in its multicollinear form, which we trust less, differed from the projected form's by a median of 21%, and had the other sign for 6. In the projected form, second variation came within 10% of self-consistent runs for 56 of the 58 of those that had both."}, "notes": ["The anisotropy is for 0 K, and includes the dipolar energy. We haven't tested the orbital moments against measurements.", "An element's sites are numbered as they come in the structure.", "The remaining notes are on the crystal's structure and ground state.", "r²SCAN puts the magnetic metals Cr, Fe and Co too low in energy beside many of their compounds, so one that has been made can seem unstable, most of all where that element is among its competing phases.", "r²SCAN can give a metal moments that are too large, or that the real one lacks, and can choose the wrong order."], "values": {"anisotropy_constant_MJ_per_m3": 0.14, "anisotropy_energy_meV_per_magnetic_atom": 0.088, "easy_axis": "[1 0 0.19]", "hard_axis": "b", "direction_is_clear_of_the_k_point_error": true, "spin_magnetisation_T": 0.11, "orbital_moments_μB": {"spins along [1 0 0.19]": {"Cr": -0.003}, "spins along [0.10 0 1]": {"Cr": 0.0}}}, "structure": {"cell": {"a": 10.887, "b": 3.409, "c": 5.61, "beta": 106.44}, "sites": [["Y", "2a", 0, 0, 0], ["Y", "2a", 0.2163, 0, 0.6375], ["Mo", "2a", 0.4531, 0, 0.4383], ["Cr", "2a", 0.7615, 0, 0.205], ["C", "2a", 0.3171, 0, 0.0879], ["C", "2a", 0.6101, 0, 0.3141], ["C", "2a", 0.8793, 0, 0.5555]], "relaxed_in": "r²SCAN", "starting_structure": "a calculated one from the Open Quantum Materials Database"}, "ground_state": {"method": "r²SCAN", "program": "dft", "energy_above_hull_meV_per_atom": 30, "magnetic_order": "ferromagnetic"}, "notes_on_the_results": {"notes": ["Spin–orbit coupling is added to the collinear state by second variation. In r²SCAN the spin moments within atomic spheres are Cr 0.89, C1 −0.08, C2 −0.06 μB.", "The easiest direction is [1 0 0.19]. Spins along [0.10 0 1] cost 0.088 meV per magnetic atom more, and along b, the hardest, 0.128. The barrier between the first two is K = 0.141 MJ/m³, to within about 0.038 from the k-points and how they are summed.", "In meV per magnetic atom, the energy along [0.10 0 1] less that along [1 0 0.19] is made of +0.090 from spin–orbit coupling in second variation with smearing, −0.001 from removing the smearing and +0.000 from the dipolar fields between the atoms (without a sample's shape). Half the change in each element's spin–orbit energy is Y +0.016, Mo +0.030, Cr +0.046, C +0.000. That splits what two elements cause together equally between them, and would add up to the first part if second order were exact.", "Orbital moments are means over a site's atoms, projected on orthogonalised (Löwdin) atomic orbitals, in second variation, and positive where parallel to the atom's spin.", "The anisotropy field 2|K|/M would be 3.25 T and the hardness 3.87, but no field, magnetic hardness or energy product is given as a value where μ₀M is under 0.2 T.", "The dipolar part is summed over the spin density of the run without spin–orbit coupling. It leaves out each atom's field on itself, taking an atom to be all the points that lie nearest to it. With touching spheres as the atoms, it would be −0.001 meV per magnetic atom, in place of +0.000.", "In its projected form, r²SCAN sees the spin density only along the direction that is being tested, so a tilt of the spins away from that direction has no exchange field.", "The finest k-mesh has 11,664 points. The directions' energies are summed on it by tetrahedra, which have no smearing but converge more slowly with the k-mesh. The density, the spin and orbital moments and the elements' shares have a Gaussian smearing of 0.1 eV. The PAW data and the cutoff, of 528 eV, are the defaults of the DFT code."]}, "run_times": {"this_property": ["r²SCAN single point (7 atoms, 432 k-points, spin-polarised): 39 s on 4 vCPUs (Intel Xeon).", "NumPy and SciPy, dipolar sum over the spin density: 3 s on 4 vCPUs (Intel Xeon).", "r²SCAN single point with force-theorem magnetic anisotropy, continued from the converged state, 2 runs (7 atoms, 432 k-points, spin-polarised): 5.4 min (3,456-point k-mesh for the non-self-consistent bands) and 16 min (11,664-point k-mesh for the non-self-consistent bands) on 4 vCPUs (Intel Xeon).", "Together these used 89 vCPU-minutes."]}}